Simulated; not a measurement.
{"formula": "CaMgSi", "space_group": "Pnma", "property": "sound speeds, the Debye temperature, and rough estimates of the thermal conductivity", "method": {"name": "Christoffel's equation for sound, starting from the crystal as relaxed in PBE+D3", "program": "dft", "run_in": "PBE+D3", "by_quantity": ["Debye temperature, longitudinal speed of sound, transverse speed of sound: PBE+D3, from the elastic constants"], "in_general": "The elastic constants, from strained cells in the ground state's own method, give the speeds and the Debye temperature. Cahill's model gives the conductivity of a glass, and Slack's formula a rough one for the crystal, with no scattering calculated and the anharmonicity guessed from Poisson's ratio. In our test on 51 measured crystals, with r²SCAN's elastic constants, Slack's was typically off by a factor of 2.6, either way. The ground state's own program gives the stresses. Our own scripts fit the elastic constants to them, and apply the published formulas."}, "structure": {"cell": {"a": 7.353, "b": 4.375, "c": 8.173}, "sites": [["Ca", "4c", 0.0185, 0.25, 0.1815], ["Mg", "4c", 0.1453, 0.25, 0.5642], ["Si", "4c", 0.2697, 0.25, 0.885]], "relaxed_in": "PBE+D3", "starting_structure": "a measured one from the Crystallography Open Database"}, "values": {"longitudinal_sound_speed_of_a_polycrystal_in_km/s": 6.99, "shear_sound_speed_of_a_polycrystal_in_km/s": 4.36, "Debye_mean_of_the_sound_speeds_in_km/s": 4.79, "highest_sound_speed_in_any_direction_in_km/s": 7.43, "lowest_sound_speed_in_any_direction_in_km/s": 3.8, "acoustic_impedance_of_a_polycrystal_in_MRayl": 16.3, "Debye_temperature_from_the_elastic_constants_in_K": 510, "least_lattice_thermal_conductivity_at_300_K_by_Cahill's_model_in_W/(m_K)": 0.95, "lattice_thermal_conductivity_at_300_K_by_Slack's_formula_in_W/(m_K)": 16.4}, "notes_on_the_results": {"notes": ["Sound, from the elastic constants by the DFT code's PBE+D3: in a polycrystal 6.99 km/s lengthwise and 4.36 in shear, from a bulk modulus of 54.8 GPa, a shear modulus of 44.4 GPa and a density of 2.34 g/cm³. Its acoustic impedance is 16.3 MRayl.", "The three waves' speeds in km/s are 6.92, 4.53 and 4.27 along a; 7.12, 4.82 and 4.53 along b; 6.41, 4.82 and 4.27 along c. Over all directions they range from 3.80 to 7.43.", "Debye temperature: 510 K, from a mean speed of 4.79 km/s, which is over the single crystal's directions and weights the slowest waves most.", "Cahill's model gives 0.95 W/(m K) at 300 K for the conductivity that its lattice would have as a glass, which is roughly the least that it could have.", "Slack's formula gives 16 W/(m K) at 300 K, for 12 atoms in the primitive cell and a Grüneisen parameter of 1.22, which is only guessed from Poisson's ratio, 0.18. No scattering of phonons was calculated."]}, "run_times": {"this_calculation": ["PBE+D3 relaxation in a fixed cell for the elastic constants, 6 runs (12 atoms, 1,296 k-points): from 26 s (3 steps) to 84 s (4 steps) on 16 vCPUs, summing to 4.9 min."]}}